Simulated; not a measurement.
{"formula": "Cu2CdGeTe2Se2", "space_group": "C2", "property": "point defect", "of": {"defect": "N on Te's site"}, "method": {"name": "DD-RSH-CAM supercell at one k-point, with the atoms held where r²SCAN+rVV10 left them after a search in PBEsol, and corrected for its size", "program": "VASP 6.6.1, with our DFT code for the band gap and the permittivities, and pydefect 0.10.1 for the correction", "known_error": "Four deep acceptors' levels were 0.4 to 1.2 eV deeper than measured."}, "notes": ["Those differ slightly, which adds to the error of any difference between the runs, and can by itself fail a check.", "Charges from +1 to −1 were calculated, in a supercell of 48 atoms whose images lie 11.0 Å apart. There, at one mean-value k-point, away from Γ, VASP relaxed eight defect structures with PBEsol, and then, with r²SCAN+rVV10, the best at each charge that the defect held. A relaxation stops, often at its first step in the second functional, once it is predicted to gain under 4 meV more in the first or 8 meV in the second, and that gain is counted. One that runs out of steps may have up to 50 meV left. The size correction (after Kumagai and Oba) uses a static permittivity of 12.5 to 13.6 by axis, from our DFT code's perturbation theory with r²SCAN. That functional gives this crystal a direct gap of only 0.20 eV, so the permittivity is a rough one, from a coarse k-mesh that avoids the points of high symmetry.", "Only the nearest neighbours are listed, so longer bonds may be left out.", "A shallow level's depth isn't the hybrid's own, since the model takes its mass and permittivity from the study in r²SCAN.", "The remaining notes are on the crystal's structure and ground state.", "The ground state's two gaps alone don't show whether spin–orbit coupling has inverted the bands.", "r²SCAN+rVV10 puts Cu's and Ag's filled d levels too high, so such a compound's gap is typically 0.6 to 1.1 eV too narrow, and can close."], "caution": "Some of these results are doubtful; see the notes after them.", "structure": {"cell": {"a": 12.835, "b": 5.953, "c": 5.943, "beta": 116.65}, "sites": [["Cu", "4c", 0.2498, 0, 0.2764], ["Cd", "2a", 0, 0.4912, 0], ["Ge", "2b", 0, 0.0285, 0.5], ["Te", "4c", 0.1401, 0.7749, 0.8708], ["Se", "4c", 0.1336, 0.2421, 0.3976]], "relaxed_in": "r²SCAN+rVV10", "starting_structure": "a calculated one from the Open Quantum Materials Database"}, "values": {"host_band_gap_eV": 1.06, "stable_charges": [0, -1], "transition_levels": [{"charges": "0/-1", "above_valence_band_eV": 0.04, "below_conduction_band_eV": 1.02, "kind": "shallow acceptor"}]}, "ground_state": {"method": "r²SCAN+rVV10", "program": "our DFT code", "energy_above_hull_meV_per_atom": 21, "magnetic_order": "none"}, "notes_on_the_results": {"notes": ["VASP then ran DD-RSH-CAM on two of the defect's structures and on the perfect cell, with the atoms held. Those are the states that were stable in r²SCAN or might become so, and the hybrid hasn't tested any other charge. The valence-band top is the perfect cell's highest level, moved by r²SCAN's step from its k-point to the true top, and the gap of 1.1 eV is DD-RSH-CAM's by our DFT code. These values leave out spin–orbit coupling, which narrows the ground state's gap by 0.07 eV. DD-RSH-CAM's share of exact exchange falls from 100% at short range to 7% at long range, which is the inverse of the crystal's electronic permittivity, and is half way between at 0.4 Å. In our tests DD-RSH-CAM gives Cu₂O its measured gap, but makes those of CuCl, CuBr and CuI 0.5 to 0.8 eV too wide.", "As the Fermi level rises through the gap, the defect's charge goes from 0 to −1. (0/−1) is shallow: no deeper state of its hole was found, and a hydrogen-like model with a calculated band mass of 0.49 free-electron masses binds it by roughly 0.038 eV. No positive state was found to be stable in the gap.", "Counting from the valence-band top, the study from r²SCAN+rVV10's energies, in HSE06's gap of 0.8 eV, has (0/−1) shallow, about 0.038 eV from the valence-band top by a hydrogen-like model.", "At a charge of −1, it has 1 Ge at 1.86 Å, 2 Cu at 1.95 Å and 1 Cd at 2.27 Å, where Te had 2 Cu at 2.56 Å, 1 Ge at 2.61 Å and 1 Cd at 2.81 Å, and lies 0.3 Å off the site, and 2 Cu atoms have moved 0.7 to 0.8 Å towards the defect's site.", "In DD-RSH-CAM some of the charge is in a band at a charge of 0, so that state is left out.", "At a charge of −1, DD-RSH-CAM leaves a force of 1.3 eV/Å, net of any in the perfect cell, on an atom, so that state might gain up to some tenths of an eV by relaxing.", "These further numbers aren't settled. A state at a charge of 0 isn't counted, since some of the charge is in a band. If it is counted, then by DD-RSH-CAM's own states, at 0 and −1, (0/−1) lies 0.02 eV above the valence-band top. The energy of so spread a hole depends on the cell. At its one k-point, the perfect crystal's highest filled level lies 0.21 eV below the valence-band top, and the hole gains up to 0.13 eV by exchange with itself."]}, "run_times": {"this_property": ["Our DFT code, r²SCAN DFPT permittivity and Born charges with their ground state (8 atoms, 200 k-points, 9×9×9 k-mesh for the density and further k-points of its own for the field's response): 2.4 min on 16 vCPUs (AMD EPYC).", "Our DFT code, RPA@r²SCAN dielectric matrix at one q-point with its ground state (8 atoms, 4 k-points, 847 empty bands, 150 eV screening cutoff): 24 s on 16 vCPUs (AMD EPYC).", "Our DFT code, DD-RSH-CAM single point (8 atoms, 75 k-points): 2.6 min on 16 vCPUs (AMD EPYC).", "Our DFT code, DD-RSH-CAM's screened stand-in single point with band energies (8 atoms, 75 k-points, bands at 1 k-point): 2.3 min on 16 vCPUs (AMD EPYC).", "Our DFT code, r²SCAN single point, 2 runs (8 atoms): 12 s (48 k-points) and 20 s (200 k-points) on 4 vCPUs (AMD EPYC).", "Our DFT code, r²SCAN single point with band energies (8 atoms, 135 k-points, bands at 179 k-points): 12 s on 16 vCPUs (Intel Xeon).", "Our DFT code, r²SCAN single point with band energies (8 atoms, 135 k-points, bands at 5 k-points): 14 s on 4 vCPUs (AMD EPYC).", "Our DFT code, HSE06 single point with band energies, 2 runs (8 atoms, 75 k-points): 2.1 min (bands at 1 k-point) and 2.5 min (bands at 5 k-points) on 16 vCPUs (AMD EPYC).", "Our DFT code, HSE06 single point (8 atoms, 75 k-points): 99 s on 16 vCPUs (AMD EPYC).", "Our DFT code, r²SCAN single point with band energies (8 atoms, 5×5×5 k-mesh, bands at 4 k-points): 20 s on 4 vCPUs (AMD EPYC).", "Our DFT code, r²SCAN DFPT permittivity and Born charges with their ground state (8 atoms, 42 k-points): 3.2 min on 16 vCPUs (AMD EPYC).", "Our DFT code, r²SCAN DFPT Γ-point phonons with their ground state (8 atoms, 42 k-points): 15 min on 16 vCPUs (AMD EPYC).", "pydefect, finite-size charge corrections, 8 runs: 2 to 3 s each on 4 vCPUs (AMD EPYC), summing to 18 s.", "Its runs, timed or not, include those on the perfect crystal, and the semilocal search for the defect's structures."]}}